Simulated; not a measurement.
{"formula": "Sr2Mn2Si2C", "space_group": "C2/m", "property": "magnetic ordering temperature, exchange couplings and magnons", "method": {"name": "r²SCAN linear response, with a classical Monte Carlo", "program": "The DFT code and UppASD 6.0.2"}, "notes": ["These values belong to the calculated collinear order, which may well not be the real one, and another order would have others.", "The spins are turned slightly, with all the electrons free to relax, and the energy is mapped on E = −Σ J e·e over pairs of unit vectors, so a positive J favours parallel spins.", "The Curie–Weiss temperature is much rougher than an ordering temperature, and can have the wrong sign where couplings compete.", "A coupling's neighbours are the number of such pairs that an atom of its first site has, on average.", "The remaining notes are on the crystal's structure and ground state.", "r²SCAN can give a metal moments that are too large, or that the real one lacks, and can choose the wrong order."], "caution": "Some of these results are doubtful; see the notes after them.", "values": {"neel_temperature_K": 865, "mean_field_temperature_K": 1770, "curie_weiss_temperature_K": 738, "model_keeps_the_order": true, "magnon_bandwidth_meV": 576, "fastest_magnon_speed_km_per_s": 59, "slowest_magnon_speed_km_per_s": 40, "mean_spins_with_what_they_induce_μB": {"Mn": 2.79}, "chief_couplings": [{"pair": "Mn–Mn", "distance_Å": 3.09, "neighbours": 2, "spins": "opposed", "J_meV": -79.1}, {"pair": "Mn–Mn", "distance_Å": 3.74, "neighbours": 1, "spins": "parallel", "J_meV": 272.8}, {"pair": "Mn–Mn", "distance_Å": 4.26, "neighbours": 2, "spins": "parallel", "J_meV": 20.6}, {"pair": "Mn–Mn", "distance_Å": 5.66, "neighbours": 2, "spins": "parallel", "J_meV": -12.4}, {"pair": "Mn–Mn", "distance_Å": 6.03, "neighbours": 4, "spins": "parallel", "J_meV": 6.6}, {"pair": "Mn–Mn", "distance_Å": 6.04, "neighbours": 4, "spins": "opposed", "J_meV": 10.7}, {"pair": "Mn–Mn", "distance_Å": 6.63, "neighbours": 1, "spins": "opposed", "J_meV": -13.9}]}, "structure": {"cell": {"a": 11.315, "b": 4.257, "c": 7.435, "beta": 131.25}, "sites": [["Sr", "4i", 0.43, 0, 0.6943], ["Mn", "4i", 0.1956, 0, 0.0821], ["Si", "4i", 0.1494, 0, 0.7094], ["C", "2a", 0, 0, 0]], "relaxed_in": "r²SCAN", "starting_structure": "a calculated one from the Alexandria database"}, "ground_state": {"method": "r²SCAN", "program": "dft", "energy_above_hull_meV_per_atom": 98, "magnetic_order": "antiferromagnetic"}, "notes_on_the_results": {"notes": ["In this calculation it is a metal. The moment on C (0.39 μB) counts as induced, and not as a spin. Induced moments are by Hirshfeld's partitioning.", "All of one atom's couplings add up to: Mn +458 meV. In such a sum each counts as positive where it favours this order. The model fades them out between 12 and 24 Å, and each sum is of the faded ones, though the chief couplings are given whole. In the model, parallel spins lie 134 meV per spin above this order, with the structure held.", "In the model this order is stable against every small turn, so no spiral, canting or other order lies lower.", "The magnons are from linear spin-wave theory without anisotropy. The higher magnons would be broadened by the electrons' spin flips.", "The response is on a k-mesh of 405 points, with a smearing of 0.1 eV.", "A metal's distant couplings converge slowly. In our test on 142 metals of up to 16 atoms, by the force theorem, a k-mesh 1.5 times as fine, with the couplings faded out by 36 Å, changed the mean-field temperature by a median 1%. It changed those stiffnesses and magnon speeds that we would give as values by a median 3%, and one in ten by over 14%, and it reversed the order's stability against small turns in 9 of the metals."]}, "run_times": {"this_property": ["r²SCAN single point (14 atoms, 80 k-points, spin-polarised, light settings): 5 s on 16 vCPUs (AMD EPYC).", "r²SCAN single point with exchange couplings (14 atoms, 405 k-points, spin-polarised): 11 min on 16 vCPUs (Intel Xeon).", "UppASD, classical Heisenberg Monte Carlo temperature scan with the model's ground state and spin waves (4 spins and 1,674 couplings per cell, supercells of some thousands of spins): 6.6 min on 2 vCPUs (AMD EPYC).", "Together these used 3.1 vCPU-hours."]}}